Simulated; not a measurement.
{"formula": "BiCu3Ni4O12", "space_group": "Im-3", "property": "band gap", "method": {"name": "HSE06, without phonons or spin–orbit coupling", "program": "dft", "known_error": "In our tests HSE06 and r²SCAN disagreed on which magnets are half-metals, as on Co₂MnSi and Co₂FeSi, and we have no test of one spin's gap against measurement."}, "notes": ["HSE06 exaggerates a metal's splitting of the spins, and can make a half-metal of one that really has no such gap, or no moments.", "The calculation keeps the crystal's symmetry, so it could miss a gap that needs orbitals or charges to order, or atoms to pair.", "The remaining notes are on the crystal's structure and ground state.", "r²SCAN binds monovalent Cu in oxides too weakly against divalent Cu and the metal, by about 0.1 eV for each Cu atom in our test against measurement. So it makes Cu₂O unstable against CuO and Cu, though the real one is stable.", "r²SCAN+U can choose the wrong magnetic order, or give one to a crystal that really has none."], "caution": "The crystal's structure or ground state is in some doubt; see the notes after the results.", "values": {"band_gap_eV": 0.0, "gap_of_one_spin_eV": 2.37, "sizes_of_the_largest_moments_within_atomic_spheres_μB": {"Ni": 1.16, "Cu": 0.11}}, "structure": {"cell": {"a": 7.234}, "sites": [["Bi", "2a", 0, 0, 0], ["Cu", "6b", 0, 0.5, 0.5], ["Ni", "8c", 0.25, 0.25, 0.25], ["O", "24g", 0, 0.1727, 0.3119]], "relaxed_in": "r²SCAN+U (U = 2.4 eV on Ni)", "starting_structure": "a calculated one from the Alexandria database"}, "ground_state": {"method": "r²SCAN+U", "program": "dft", "energy_above_hull_meV_per_atom": 22, "band_gap_eV": 0.0, "band_gap_with_spin_orbit_eV": 0.0, "magnetic_order": "ferromagnetic"}, "notes_on_the_results": {"notes": ["It is a half-metal in HSE06: the minority spin has a gap of 2.37 eV, with the Fermi level about 0.8 eV above the gap's lower edge.", "In r²SCAN+U it is a half-metal too.", "The remaining notes are on the crystal's structure and ground state.", "The Ni ions lie on a symmetry axis and, by a rough count from the net moment, may have their d level partly filled, and no run started from a Jahn–Teller distortion that alternates from ion to ion. So r²SCAN+U could have missed a gap that needs such a distortion, or an order of the orbitals or charges.", "The crystal comes out as a metal with its U, which suits insulators: a U favours moments, and an order of charges or orbitals that would open a gap can be missed."]}, "run_times": {"this_property": ["HSE06 single point with band energies, 2 runs (20 atoms, 5×5×5 k-mesh, bands at 8 k-points, spin-polarised): 1.9 to 2.1 min each on 16 vCPUs (AMD EPYC).", "PBEsol+U single point, 6 runs (20 atoms, 3×3×3 k-mesh, spin-polarised): 5 to 27 s each on 4 vCPUs (AMD EPYC), summing to 83 s.", "PBEsol+U search for the lowest filling of the orbitals (20 atoms, 3×3×3 k-mesh, spin-polarised, light settings): 1.8 min on 4 vCPUs (AMD EPYC).", "Together these used 77 vCPU-minutes."]}}